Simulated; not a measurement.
{"material": "amorphous SiO₂/largely crystalline HfO₂ with an oxide layer of 75% Lu and 25% Be", "family": "dipole layers between amorphous silica and largely crystalline hafnia", "design": {"dopant": "Lu", "codopant": "Be", "share": 25}, "added_cations_1e14_per_cm2": {"Be": 1.81, "Lu": 5.44}, "method": "Learned potentials made this structure. NEP89 quenched the two films, and PET-MAD relaxed them, and then, with every mass set to 25 u, melted the middle of the stack at 5000 K, held it at 3200 K for 4.5 ps, cooled it to 1400 K in 9 ps and then to 100 K, and relaxed it. r²SCAN at 500 eV (PAW, Γ point, dipole correction) then relaxed it for up to 12 steps, towards 0.12 eV/Å. Atoms tagged 0 stayed where the potentials put them, and those tagged 2 moved as one body. The undoped stacks' and crystalline oxides' values were calculated beforehand in the DFT code, with the same PAW files. A threshold shift is the vacuum step of a blank, which is the same stack with a layer of HfO₂, less this stack's.", "check_against_measurements": "This method missed its check: for six elements, differences between mean shifts were 0.32 V off, where 0.25 was allowed and predicting no change gives 0.44. That supports a large change's direction, and not its size. The other quantities are unchecked. No measured shift was compared for Be. No measured shift was compared for Lu.", "limits": "There is no silicon channel, gate metal or fixed charge, and the layer was put at the interface by hand. The potentials have no explicit long-range electrostatics. PET-MAD's energies favour large dipoles more than r²SCAN's do, so it probably exaggerates differences between layers. The slab's free faces can set its gap. The melt's height is fixed by an assumed volume for each oxide, which the added thickness mostly repeats.", "note": "This is one small glass. Its step scatters from glass to glass by 0.6 to 1.2 V, depending on the layer, so only the mean of many is a prediction. A state's shares are as the DFT code divides it among the atoms, and another division would give other shares.", "zero_of_the_shifts": "The blank only adds HfO₂ to HfO₂, which should shift nothing, yet its vacuum step lies 0.26 ± 0.05 V from that of the stack with no layer, for an unknown cause. So the zero of these shifts is unsure by about that much, and those from the blank were mostly more negative than the measured ones. This layer's mean shift is negative from the blank and positive from the stack with no layer, so the calculation doesn't show which way it moves a threshold.", "threshold_shift_of_all_cells_V": {"mean": -0.246, "standard_error": 0.077, "cells": 128, "mean_from_the_stack_with_no_layer": 0.019}, "r2SCAN": {"vacuum_step_hafnia_less_silica_eV": -1.099, "slab_gap_eV": 3.567, "highest_filled_state_shares": {"O": 0.92, "Si": 0.01, "Hf": 0.0, "Lu": 0.05, "Be": 0.01}, "lowest_empty_state_shares": {"O": 0.4, "Si": 0.0, "Hf": 0.59, "Lu": 0.01, "Be": 0.0}, "threshold_shift_V": 0.133, "largest_force_left_eV_per_angstrom": 0.646, "dopants": {"Be": {"effective_coordination_number": 2.49, "oxygen_bond_angstrom": 1.498, "share_of_its_oxygens_on_Si": 0.8, "share_of_its_oxygens_on_Hf": 0.2}, "Lu": {"effective_coordination_number": 5.72, "oxygen_bond_angstrom": 2.24, "share_of_its_oxygens_on_Si": 0.44, "share_of_its_oxygens_on_Hf": 0.6}}, "Si_O_Si_bridges": 42, "oxygens_on_one_Si": 13, "O_O_bonds": 0}, "HSE06_on_that_structure": {"vacuum_step_hafnia_less_silica_eV": -1.244, "slab_gap_eV": 4.692}, "structure_from_the_learned_potentials": {"cell_angstrom": [10.5, 10.5, 28.0], "elements": "O Si Si Si O O O Si O O O O O O O Si O O Si Si O O Si O O Si O O Si O Si O Si O Si O O O Si O O O O O Si Si O O O Si O O O O Si O O Si O O O O O Si O Si O Si Si Si O O O O Hf O O O Hf Hf O Hf O Hf Hf O O Hf O O O O Hf O O O O Hf Hf O O O Hf O O Hf O O O O Hf O Hf Hf O O Hf Hf Hf O O O O O O O O O Hf O O Hf Hf Hf Hf O O O O Hf O O O O Lu O Lu O Lu O O O O O Lu O Lu O Be Lu O Be O", "tags": "0001010110010101001110110111000101111000000100001001010101111010110001011212121111122222121211121222222211212221121212112122121111212212112221111111111111111111111", "positions_angstrom": [[7.743, 0.365, 5.426], [9.655, 6.299, 8.045], [7.18, 1.645, 6.302], [8.561, 5.718, 10.777], [1.966, 5.513, 5.629], [2.798, 3.799, 9.638], [10.245, 7.582, 7.26], [2.621, 9.599, 10.161], [1.246, 10.28, 10.74], [6.762, 8.245, 5.232], [7.498, 1.3, 7.88], [9.413, 0.491, 9.863], [8.402, 5.485, 7.395], [8.764, 9.474, 12.018], [0.429, 5.288, 7.967], [8.612, 6.319, 13.761], [3.124, 0.401, 6.653], [3.268, 7.054, 7.391], [3.834, 8.035, 12.361], [3.219, 3.784, 11.323], [6.931, 5.513, 10.786], [9.973, 4.476, 5.675], [5.389, 6.089, 10.966], [5.31, 7.443, 11.842], [5.882, 6.712, 7.22], [0.176, 3.626, 11.571], [7.407, 2.974, 14.016], [7.079, 10.218, 10.039], [1.796, 0.036, 7.523], [5.55, 1.588, 6.102], [4.544, 6.226, 7.978], [2.932, 8.243, 10.986], [3.195, 3.532, 8.069], [9.13, 6.621, 9.55], [4.351, 10.181, 14.331], [9.858, 5.582, 14.545], [6.487, 2.355, 16.903], [1.057, 1.199, 8.417], [6.973, 10.341, 8.428], [4.412, 6.795, 5.093], [4.245, 4.676, 7.595], [9.366, 8.758, 5.241], [4.045, 2.17, 8.178], [8.906, 6.412, 12.189], [7.913, 9.271, 5.821], [8.308, 4.665, 5.998], [7.144, 5.593, 5.194], [2.264, 9.379, 8.568], [1.579, 4.386, 11.726], [2.872, 6.86, 5.813], [5.365, 10.351, 8.07], [4.781, 6.437, 9.524], [7.734, 9.245, 7.47], [3.766, 0.203, 10.209], [6.051, 6.814, 5.608], [8.682, 7.918, 14.216], [7.751, 3.126, 5.972], [8.617, 2.131, 13.349], [8.694, 4.676, 18.811], [3.326, 7.012, 13.47], [8.039, 1.464, 11.966], [1.903, 3.441, 7.057], [9.429, 4.342, 10.788], [0.908, 4.65, 6.534], [0.507, 2.26, 10.814], [8.341, 0.105, 11.016], [0.64, 10.018, 6.552], [0.274, 8.526, 6.061], [4.538, 0.976, 7.22], [0.455, 0.934, 9.928], [1.712, 7.989, 5.423], [4.606, 2.659, 10.892], [3.619, 7.617, 19.206], [2.153, 6.091, 21.086], [9.747, 3.073, 18.56], [10.126, 2.596, 20.879], [0.929, 1.022, 19.252], [2.154, 9.592, 21.089], [2.18, 2.526, 18.581], [5.04, 6.199, 18.627], [6.393, 0.848, 19.297], [9.318, 6.591, 18.63], [0.35, 9.11, 13.838], [3.62, 9.59, 22.486], [6.284, 0.847, 21.384], [7.399, 2.599, 21.087], [4.871, 6.097, 20.902], [6.284, 7.845, 21.385], [2.03, 4.454, 15.258], [4.914, 0.844, 22.859], [0.6, 7.802, 19.276], [7.73, 4.347, 22.903], [0.062, 9.782, 18.572], [3.714, 2.811, 17.285], [5.743, 4.309, 19.11], [7.396, 9.597, 21.09], [2.931, 0.097, 15.14], [3.619, 2.59, 22.486], [8.876, 2.596, 22.467], [10.168, 7.846, 22.834], [7.728, 0.848, 22.902], [10.125, 6.095, 20.879], [3.618, 6.091, 22.484], [4.871, 9.596, 20.903], [0.322, 6.117, 17.413], [8.099, 1.288, 16.364], [2.471, 7.84, 22.903], [8.846, 8.697, 18.782], [2.472, 4.341, 22.902], [4.915, 7.842, 22.86], [1.04, 0.841, 21.367], [4.413, 4.969, 11.646], [0.247, 3.7, 15.273], [1.039, 4.34, 21.364], [1.126, 2.01, 14.638], [2.471, 0.84, 22.907], [5.283, 2.411, 18.557], [8.876, 6.094, 22.467], [0.935, 0.044, 14.985], [1.02, 4.024, 19.282], [10.17, 4.342, 22.835], [6.409, 7.694, 19.253], [10.167, 0.845, 22.835], [4.915, 4.344, 22.861], [3.374, 5.636, 17.631], [4.872, 2.597, 20.904], [9.112, 1.072, 14.517], [3.282, 3.033, 12.851], [3.734, 9.652, 19.023], [2.042, 9.36, 18.035], [2.154, 2.589, 21.089], [2.066, 7.124, 17.92], [1.039, 7.842, 21.365], [8.875, 9.595, 22.467], [7.021, 9.553, 18.565], [7.398, 6.096, 21.088], [8.966, 3.293, 16.415], [2.066, 7.471, 15.991], [7.729, 7.845, 22.901], [6.284, 4.346, 21.385], [10.124, 9.595, 20.879], [4.97, 1.2, 14.153], [0.786, 2.722, 17.137], [3.649, 1.182, 19.161], [6.758, 4.366, 15.785], [7.492, 9.891, 16.62], [6.844, 7.883, 15.658], [3.928, 9.578, 12.885], [3.559, 5.962, 15.252], [8.516, 7.035, 16.834], [4.902, 4.081, 14.787], [9.902, 3.182, 13.052], [5.162, 9.456, 17.784], [9.002, 1.124, 18.15], [10.414, 7.467, 15.652], [5.272, 9.066, 14.998], [3.26, 2.566, 15.003], [7.175, 5.903, 14.318], [9.454, 8.92, 13.205], [5.423, 2.894, 12.899], [10.454, 9.731, 16.524], [4.211, 1.56, 9.997], [5.738, 6.231, 16.66]]}, "structure_after_r2SCAN": {"cell_angstrom": [10.5, 10.5, 28.0], "elements": "O Si Si Si O O O Si O O O O O O O Si O O Si Si O O Si O O Si O O Si O Si O Si O Si O O O Si O O O O O Si Si O O O Si O O O O Si O O Si O O O O O Si O Si O Si Si Si O O O O Hf O O O Hf Hf O Hf O Hf Hf O O Hf O O O O Hf O O O O Hf Hf O O O Hf O O Hf O O O O Hf O Hf Hf O O Hf Hf Hf O O O O O O O O O Hf O O Hf Hf Hf Hf O O O O Hf O O O O Lu O Lu O Lu O O O O O Lu O Lu O Be Lu O Be O", "tags": "0001010110010101001110110111000101111000000100001001010101111010110001011212121111122222121211121222222211212221121212112122121111212212112221111111111111111111111", "positions_angstrom": [[7.743, 0.365, 5.426], [9.655, 6.299, 8.045], [7.18, 1.645, 6.302], [8.555, 5.786, 10.744], [1.966, 5.513, 5.629], [2.773, 3.848, 9.604], [10.245, 7.582, 7.26], [2.594, 9.711, 10.147], [1.182, 10.327, 10.707], [6.762, 8.245, 5.232], [7.498, 1.3, 7.88], [9.383, 0.764, 9.825], [8.402, 5.485, 7.395], [8.915, 9.886, 12.047], [0.429, 5.288, 7.967], [8.686, 6.623, 13.646], [3.124, 0.401, 6.653], [3.268, 7.054, 7.391], [4.018, 8.29, 12.311], [3.212, 3.898, 11.255], [6.928, 5.538, 10.793], [9.973, 4.476, 5.675], [5.41, 6.194, 10.939], [5.419, 7.569, 11.768], [5.882, 6.712, 7.22], [0.254, 3.757, 11.489], [7.515, 3.625, 13.656], [7.114, 10.262, 10.037], [1.796, 0.036, 7.523], [5.55, 1.588, 6.102], [4.544, 6.226, 7.978], [3.026, 8.418, 11.004], [3.195, 3.532, 8.069], [9.096, 6.679, 9.508], [4.701, 10.551, 14.114], [9.873, 5.831, 14.459], [6.463, 2.834, 16.719], [1.057, 1.199, 8.417], [6.973, 10.341, 8.428], [4.412, 6.795, 5.093], [4.245, 4.676, 7.595], [9.366, 8.758, 5.241], [4.045, 2.17, 8.178], [8.934, 6.587, 12.077], [7.913, 9.271, 5.821], [8.308, 4.665, 5.998], [7.144, 5.593, 5.194], [2.264, 9.379, 8.568], [1.622, 4.567, 11.646], [2.872, 6.86, 5.813], [5.365, 10.351, 8.07], [4.782, 6.506, 9.506], [7.734, 9.245, 7.47], [3.656, 0.388, 10.152], [6.051, 6.814, 5.608], [8.838, 8.23, 14.065], [7.751, 3.126, 5.972], [8.569, 2.485, 13.173], [8.757, 5.207, 18.698], [3.473, 7.359, 13.475], [7.94, 1.797, 11.815], [1.903, 3.441, 7.057], [9.448, 4.426, 10.757], [0.908, 4.65, 6.534], [0.63, 2.391, 10.755], [8.323, 0.379, 10.983], [0.64, 10.018, 6.552], [0.274, 8.526, 6.061], [4.538, 0.976, 7.22], [0.458, 1.035, 9.925], [1.712, 7.989, 5.423], [4.676, 2.826, 10.779], [3.664, 8.298, 18.966], [2.171, 6.748, 20.922], [9.763, 3.585, 18.448], [10.144, 3.253, 20.715], [0.944, 1.662, 19.09], [2.172, 10.249, 20.925], [2.212, 3.187, 18.493], [5.069, 6.793, 18.458], [6.482, 1.512, 19.158], [9.42, 7.128, 18.527], [0.519, 9.472, 13.886], [3.638, 10.247, 22.322], [6.302, 1.504, 21.22], [7.417, 3.256, 20.923], [4.89, 6.754, 20.738], [6.302, 8.502, 21.22], [2.053, 4.694, 15.012], [4.933, 1.501, 22.695], [0.733, 8.497, 19.12], [7.748, 5.004, 22.739], [-0.011, 10.372, 18.415], [3.723, 3.396, 17.148], [5.751, 4.914, 18.95], [7.415, 10.254, 20.925], [3.349, 0.484, 14.959], [3.638, 3.247, 22.322], [8.894, 3.253, 22.303], [10.187, 8.503, 22.67], [7.746, 1.506, 22.738], [10.143, 6.752, 20.715], [3.637, 6.748, 22.32], [4.889, 10.253, 20.739], [0.465, 6.687, 17.355], [8.062, 1.712, 16.212], [2.49, 8.497, 22.738], [8.847, 9.179, 18.743], [2.49, 4.998, 22.738], [4.933, 8.499, 22.695], [1.058, 1.498, 21.203], [4.396, 5.109, 11.62], [0.303, 3.846, 15.124], [1.058, 4.998, 21.2], [1.175, 1.996, 14.959], [2.489, 1.497, 22.743], [5.308, 2.998, 18.403], [8.894, 6.752, 22.302], [1.432, -0.012, 15.24], [1.025, 4.667, 19.161], [10.188, 4.999, 22.671], [6.362, 8.32, 19.07], [10.185, 1.502, 22.671], [4.933, 5.001, 22.696], [3.368, 6.258, 17.469], [4.89, 3.254, 20.739], [8.83, 1.458, 14.386], [3.302, 3.124, 12.749], [3.722, 10.337, 18.851], [2.094, 10.144, 17.658], [2.172, 3.246, 20.924], [2.123, 7.819, 17.716], [1.057, 8.499, 21.2], [8.894, 10.252, 22.303], [7.058, 10.154, 18.458], [7.417, 6.753, 20.923], [8.962, 3.656, 16.264], [2.105, 8.154, 15.775], [7.748, 8.502, 22.737], [6.302, 5.003, 21.221], [10.143, 10.252, 20.715], [5.338, 1.549, 13.929], [0.788, 3.385, 17.085], [3.674, 1.841, 19.076], [6.822, 4.788, 15.596], [7.546, 10.303, 16.539], [7.013, 8.237, 15.544], [4.268, 9.853, 12.708], [3.621, 6.201, 15.169], [8.603, 7.415, 16.757], [4.943, 4.432, 14.64], [10.058, 3.289, 12.98], [5.179, 10.268, 17.681], [9.039, 1.542, 18.015], [10.444, 7.768, 15.53], [5.553, 9.447, 14.85], [3.38, 2.821, 14.867], [7.211, 6.362, 14.203], [9.643, 9.355, 13.22], [5.549, 3.268, 12.698], [10.402, 9.868, 16.483], [4.211, 1.701, 9.948], [5.78, 6.646, 16.512]]}, "run_times": ["melt and quench of 2 cells with the learned potential PET-MAD, 64 runs (163 atoms): 2,660 to 5,688 s each on 4 vCPUs (AMD EPYC, Intel Xeon).", "r²SCAN relaxation, 128 runs (163 atoms): 134 to 571 s each on 16 vCPUs (AMD EPYC, Intel Xeon).", "HSE06 single point, 4 runs (163 atoms): 427 to 854 s each on 16 vCPUs (AMD EPYC, Intel Xeon)."]}